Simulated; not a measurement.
{"formula": "LuMg", "space_group": "Pm-3m", "property": "relaxed structure and formation energy", "method": {"name": "r²SCAN", "program": "dft", "known_error": "On alloys and other crystals with few anions or none in our tests, it missed measured formation enthalpies by 0.05 eV per atom and volumes by 1.5% on average. Its competing phases and elements may have used one too. Put on one zero, their energies agreed within 0.13 meV per atom in nine of ten, but about one magnetic run in fifty ended in another state."}, "notes": ["A learned potential took the relaxation's first steps, and DFT finished it. No distortion of lower symmetry was looked for, except any that an order of spins or orbitals brings, so the crystal may be unstable against one.", "The hull is built from a list of measured and predicted phases of these elements, in the same method. Most of those were relaxed by a learned potential and then loosely by DFT, which in a few left the potential's cell as it was.", "The states at the Fermi level are averaged over about 0.1 eV.", "The formation energy is relative to hcp Lu (ferromagnetic in r²SCAN, unlike the real metal; the moments lower it by about 25 meV per atom) and hcp Mg."], "caution": "Some of these results are doubtful; see the notes after them.", "structure": {"cell": {"a": 3.718}, "sites": [["Lu", "1a", 0, 0, 0], ["Mg", "1b", 0.5, 0.5, 0.5]], "relaxed_in": "r²SCAN", "before_relaxation": {"source": "a measured one from the Crystallography Open Database", "space_group": "Pm-3m", "cell": {"a": 3.727}, "sites": [["Lu", "1a", 0, 0, 0], ["Mg", "1b", 0.5, 0.5, 0.5]]}}, "values": {"formation_energy_eV_per_atom": -0.045, "energy_above_hull_meV_per_atom": 0, "cohesive_energy_eV_per_atom": 3.07, "band_gap_eV": 0.0, "states_at_fermi_level_per_eV_per_atom": 1.0, "unenhanced_sommerfeld_coefficient_mJ_per_K2_per_mol_of_atoms": 2.37, "density_g_per_cm3": 6.44, "volume_Å3_per_atom": 25.69, "magnetic_order": "none", "dimensions_of_bonding": 3, "is_polar": false, "nearest_neighbours_Å": {"Lu–Mg": 3.22}, "neighbours": {"Lu": "8 Mg at 3.22 Å and 6 Lu at 3.72 Å", "Mg": "8 Lu at 3.22 Å and 6 Mg at 3.72 Å"}, "lowest_mixture_of_other_formulas": [{"formula": "LuMg2", "space_group": "P6_3/mmc", "share_of_atoms": 0.5, "formation_energy_eV_per_atom": -0.049, "structure_is_by_analogy": true}, {"formula": "Lu2Mg", "space_group": "Cmcm", "share_of_atoms": 0.5, "formation_energy_eV_per_atom": -0.029, "structure_is_by_analogy": true}], "energy_above_that_mixture_meV_per_atom": -6}, "measured": ["Measured at an unlisted temperature: a = 3.727 Å (Transactions of the Metallurgical Society of AIME 230, 568, 1964; COD 1538868). The relaxed volume is 0.7% smaller.", "Measured: volume 25.33 Å³/atom (diffraction).", "Measured: volume 25.89 Å³/atom (diffraction)."], "notes_on_the_results": {"notes": ["Learned potentials relaxed some other structures of this formula and put them higher, and DFT didn't calculate them, so one may still be lower. The nearest is in space group C2/m, and is estimated to lie about 50 meV per atom higher.", "The relaxed crystal is itself among the listed phases, one from the Materials Project, and the Materials Project or the COD lists a sample in its space group.", "No lower state came from starting with parallel or opposed spins."]}, "run_times": {"relaxation_and_ground_state": ["The learned potential PET-MAD, first guess at the structure, which DFT may not use (2 atoms): 20 s on 4 vCPUs (AMD EPYC).", "r²SCAN single point, 9 runs: from 3 s (2 atoms, 11×11×11 k-mesh, spin-polarised, light settings) to 8 s (4 atoms, 512 k-points, spin-polarised, light settings) on 4 vCPUs, summing to 41 s.", "r²SCAN relaxation (2 atoms, 2,048 k-points, 4 steps): 6 s on 4 vCPUs (Intel Xeon 6975P-C).", "r²SCAN relaxation (2 atoms, 4,394 k-points, 4 steps): 5 s on 16 vCPUs (Intel Xeon).", "r²SCAN single point with band energies (2 atoms, 864 k-points, bands at 146 k-points): 9 s on 4 vCPUs (Intel Xeon Platinum 8488C).", "Together these used 6.4 vCPU-minutes."]}}